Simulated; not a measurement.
{"title": "Selective deposition: the packing of a layer of SiMe₂(NMe₂)₂ [bis(dimethylamino)dimethylsilane] on amorphous HfO₂ with 6.7 OH per nm²", "series": [{"series": "Selective deposition: a layer of SiMe₂(NMe₂)₂ [bis(dimethylamino)dimethylsilane] on each surface", "what_changes": "the surface"}, {"series": "Selective deposition: a layer of each inhibitor on amorphous HfO₂ with 6.7 OH per nm²", "what_changes": "the inhibitor"}], "layer": "a layer of SiC₄H₁₂N from SiMe₂(NMe₂)₂, held by Si–O bonds, in place of some of the face's H", "equation": "SiMe₂(NMe₂)₂ + H* → SiC₄H₁₂N* + C₂H₇N", "notation": "A star marks what is bound to the surface.", "method": {"slab": "The slab was cut from a glass that the learned potential PET-MAD-S 1.6 quenched from the melt, and that r²SCAN+rVV10 relaxed to zero stress. Its lower part is held, and carries three split water molecules. That potential placed the water, and annealed the slab, and r²SCAN+rVV10 then chose among several forms. For this record DFT relaxed all but the 49 held atoms of the slab's 105 (Hf₂₈H₁₄O₆₃), in a periodic cell of 11.05 by 10.82 Å at 92° (1.19 nm²) that is 30 Å high.", "dft": "Plane-wave PAW DFT, with a cutoff of 540 eV (around which the plane waves fade out), the Γ point alone, Gaussian smearing of 0.01 eV and a dipole correction. Each gas is one molecule in a box, at the same cutoff. Structures were converged on r²SCAN+rVV10's own forces, nearly always to 0.04 eV/Å, and to 0.1 unless a doubt says otherwise, by our optimiser, in which a learned potential only chooses the next point. Each energy is then a single point with a search for lower electronic states, magnetic ones included. The values in HSE06-D3(BJ), optB88-vdW, rev-vdW-DF2 and ωB97M-V are such single points on r²SCAN+rVV10's structures, and not those methods' own minima or saddles.", "form": "Its form is the product of a first reaction on the clean face: exchange of its NMe₂ with the face's O–H. Our rule on r²SCAN+rVV10's rates picked it as the likeliest to last, of the forms that were calculated.", "search": "Molecules were added one at a time, from 261 starts in all, which the potential PET-MAD (PET-MAD-S 1.6, learned from r²SCAN without spin), with D3(BJ) added, relaxed and ranked. In that search each took the lowest site that was left, and the earlier ones kept theirs, though DFT may have preferred other sites at each coverage. The best were also annealed from 450 K with a second learned potential. At each listed coverage DFT took a few steps from the best few of each search, and relaxed the lowest. A lower packing may exist."}, "known_errors": ["This method's transition states missed our check against measurements: r²SCAN+rVV10 put 18 of 19, mostly of small molecules on silicon and metals, lower against the gas than experiments do, and was off by 0.38 eV on average (76% of their mean size, or 3.7 decades in a rate at 250 °C), and rev-vdW-DF2 by 0.30 eV (59%). A second check judged r²SCAN+rVV10's mean errors by pass marks that we fixed beforehand. Its measurements are mostly of small molecules, and its desorptions mostly of weakly bound ones, near 200 K. The 55 free-energy barriers to desorption from metals were 22% off, mostly too high, which passes, but is no better than guessing one value for all (rev-vdW-DF2 was 30% off, mostly too low, and misses). Without Au and Ag r²SCAN+rVV10's error is 32%, which would miss. The 31 on bare oxides and graphite were 18% off, which passes (rev-vdW-DF2 was 29% off, and misses). The 20 prefactors of desorption were 1.5 decades off, mostly too high, which only just passes, but is no better than guessing one value for all. The 16 free-energy barriers to a first reaction on metals were 26% off, mostly too low, which misses (rev-vdW-DF2 was 26% off, mostly too low, and misses). The 14 free-energy barriers to a layer's decomposition on metals were 51% off, mostly too high, which misses, and is no better than guessing one value for all (rev-vdW-DF2 was 50% off, and misses). The worst was four times too high, in a perfect layer that left its fragments no free site, and 3 more layers gave no value. The 10 chances that a precursor reacts at a collision were 4.2 decades off, too high in 8, which misses, and is no better than guessing one value for all (rev-vdW-DF2 was 4.0 decades off, too high in 8, and misses). About half of those references are our estimates from the dose that saturates a face, whereas the calculation is for its best site. The 12 chances that H₂ or CH₄ reacts at a collision with a metal were 1.6 decades off, too high in 12, which passes (rev-vdW-DF2 was 1.0 decades off, too high in 10, and passes). The 43 full layers' densities were 27% off, which misses. On metals the outcome was right for 42 of 43 molecules that react on heating, and 18 of 27 that leave whole, which misses. Another 5 of its slowest cases hadn't ended. No rate was checked for a precursor of Mo, Ru or Hf, on a native oxide, or for any precursor on a layer.", "Of 30 random early layers that were searched again, twice as hard and from another seed, 28 (nine on conductors) were compared in r²SCAN+rVV10, as the other two had since been given another form. The full layer's count changed in 10 (36%), by one molecule in seven and by two in three, so its density is rough. At the same coverage the mean energy of adding moved by 0.05 eV on average (4% of its mean size), either way. The first molecule's moved by over 0.1 eV in five, and by 0.69 eV (32%) at most.", "This is one patch of 1.2 nm² of one glass, whose sites differ from each other and from other patches'.", "Every molecule takes one form, that of the first on the clean face, and counts only if it lies about as close to the face as that. Later reactions, such as further bonds to the face or cross-links, are left out, as are the barriers to adding each molecule. The cell holds a whole number of molecules, so the density comes in steps of 0.84 per nm². A real layer has disorder and gaps that so small a cell can't show.", "Energies are electronic ones, extrapolated to no smearing, with no zero-point, thermal or entropy terms and no spin–orbit coupling. They hold for this slab and coverage, and the slab's size wasn't varied for this case.", "These are calculated steps on ideal slabs, and no forecast of whether or where a film grows, even where the methods agree. A rule that we built on such steps called 22 of 50 published cases of selective deposition rightly (44%), where always saying “no selectivity” gets 25."], "coverages": {"about": "An energy of adding is the equation's, for each molecule that was added since the row before, and is negative where that is favourable. Heights are those of each molecule's top atom above the clean face's four highest heavy atoms. The hidden share and the widest opening (a circle's diameter) are of the molecules' van der Waals spheres, seen from straight above. The spacing is the mean distance to the nearest molecule's foot. Charges are Bader's, for each molecule's largest fragment. All but the energies are r²SCAN+rVV10's.", "in_order": [{"molecules": 0, "per_nm2": 0.0, "protons_on_the_face": {"O–H": 8}, "dipole_e_Å": 0.45, "levels_from_the_vacuum_eV": {"highest_filled": -5.68, "lowest_empty": -1.4}}, {"molecules": 1, "per_nm2": 0.8, "energy_of_adding_eV": {"r²SCAN+rVV10": -1.39, "rev-vdW-DF2": -1.26, "optB88-vdW": -1.4, "HSE06-D3(BJ)": -1.47, "ωB97M-V": -1.35}, "bonds_to_the_face": {"Si–O": {"for_each_molecule": 1.0, "mean_Å": 1.62}}, "hydrogen_bonds": {"the face's O–H to its N": {"for_each_molecule": 1.0, "mean_Å": 1.67}}, "heights_Å": [4.5], "spacing_Å": 10.8, "hidden_share": 0.31, "widest_opening_Å": 8.4, "charge_e": 0.89, "protons_on_the_face": {"O–H": 7}, "dipole_e_Å": 0.61, "levels_from_the_vacuum_eV": {"highest_filled": -5.47, "lowest_empty": -1.17}}, {"molecules": 2, "per_nm2": 1.7, "is": "the full layer", "bonds_to_the_face": {"Si–O": {"for_each_molecule": 1.0, "mean_Å": 1.63}}, "hydrogen_bonds": {"the face's O–H to its N": {"for_each_molecule": 1.0, "mean_Å": 1.73}}, "heights_Å": [3.1, 4.5], "spacing_Å": 6.3, "hidden_share": 0.65, "widest_opening_Å": 3.9, "charge_e": 0.88, "protons_on_the_face": {"O–H": 6}, "dipole_e_Å": 0.68, "levels_from_the_vacuum_eV": {"highest_filled": -5.4, "lowest_empty": -1.07}}, {"molecules": 3, "per_nm2": 2.5, "is": "one more than the full layer", "bonds_to_the_face": {"Si–O": {"for_each_molecule": 1.0, "mean_Å": 1.65}}, "hydrogen_bonds": {"the face's O–H to its N": {"for_each_molecule": 0.7, "mean_Å": 1.7}}, "heights_Å": [3.1, 3.2, 4.8], "spacing_Å": 4.7, "hidden_share": 0.86, "widest_opening_Å": 3.5, "charge_e": 0.87, "protons_on_the_face": {"O–H": 5}, "dipole_e_Å": 0.7, "levels_from_the_vacuum_eV": {"highest_filled": -4.83, "lowest_empty": -1.07}}]}, "full_layer": {"criterion": "By our own criterion the layer is full once further molecules would each gain over 0.6 eV less than the first, on average. That includes 0.1 eV, as its first molecule lies deeper than in the separate calculation on the clean face. The rest is the least limit that we use.", "molecules": 2, "per_nm2": 1.7, "count_by_each_method_among_the_listed_coverages": {"r²SCAN+rVV10": 2, "rev-vdW-DF2": 2, "optB88-vdW": 2, "HSE06-D3(BJ)": 2, "ωB97M-V": 3}}, "values": [{"quantity": "the energy of adding the first molecule", "eV": {"r²SCAN+rVV10": -1.39, "rev-vdW-DF2": -1.26, "optB88-vdW": -1.4, "HSE06-D3(BJ)": -1.47, "ωB97M-V": -1.35}, "agreement": "The slab's 5 methods with dispersion agree on the sign, and span 0.21 eV, or 15% of r²SCAN+rVV10's value."}, {"quantity": "the mean energy of adding a molecule, up to the full layer", "eV": {"r²SCAN+rVV10": -1.33, "rev-vdW-DF2": -1.2, "optB88-vdW": -1.39, "HSE06-D3(BJ)": -1.44, "ωB97M-V": -1.33}, "agreement": "The slab's 5 methods with dispersion agree on the sign, and span 0.24 eV, or 18% of r²SCAN+rVV10's value."}], "structure": {"about": "The full layer as r²SCAN+rVV10 relaxed it, in Å, without the hydrogens on carbon. The vacuum lies along +z.", "cell_in_the_plane": [[11.05, 0.0], [-0.3, 10.82]], "molecules": ["Si 6.04 5.02 19.76; C 4.98 4.54 21.22; C 7.27 6.34 20.21; C 7.27 2.52 20.17; N 6.89 3.56 19.22; C 7.95 3.78 18.23", "Si 2.49 10.47 18.28; C 0.66 10.72 18.32; C 3.29 11.69 19.45; C 1.94 8.21 19.73; N 2.90 8.84 18.83; C 4.26 8.72 19.38"], "atoms_of_the_face_that_they_are_bonded_to": "O 3.12 10.72 16.77; O 5.10 5.51 18.53"}, "run_times": ["search for a layer's packing with the learned potential PET-MAD and D3(BJ), 4 runs (123 to 177 atoms): 246 to 883 s each on 32 vCPUs (AMD EPYC, Intel Xeon).", "r²SCAN+rVV10 relaxation, with the learned potential PET-MAD choosing the steps, 3 runs (105 to 122 atoms): 19 to 136 s each on 16 vCPUs (AMD EPYC).", "r²SCAN+rVV10 single point, with a search for lower electronic states, 6 runs (105 to 156 atoms): 115 to 201 s each on 16 vCPUs (AMD EPYC).", "anneals by molecular dynamics, and relaxations with a learned potential, and not DFT, 3 runs (122 to 156 atoms): 147 to 164 s each on one shared H100.", "r²SCAN+rVV10 start of a relaxation, with the learned potential PET-MAD choosing the steps, 15 runs (122 to 156 atoms): 59 to 175 s each on 16 vCPUs (AMD EPYC, Intel Xeon).", "r²SCAN+rVV10 relaxation of a molecule in the DFT code, with the learned potential PET-MAD choosing the steps, 2 runs (10 to 27 atoms): 30 to 41 s each on 8 vCPUs (AMD EPYC).", "r²SCAN+rVV10 single point of a molecule in the DFT code, with a search for lower electronic states, 2 runs (10 to 27 atoms): 43 to 54 s each on 8 vCPUs (AMD EPYC, Intel Xeon).", "search for a layer's weakest molecule with the learned potential PET-MAD and D3(BJ) (141 atoms): 103 s on 16 vCPUs (AMD EPYC).", "rev-vdW-DF2 single point, with a search for lower electronic states, 4 runs (105 to 156 atoms): 43 to 116 s each on 16 vCPUs (AMD EPYC).", "optB88-vdW single point, with a search for lower electronic states, 4 runs (105 to 156 atoms): 46 to 89 s each on 16 vCPUs (AMD EPYC).", "HSE06-D3(BJ) single point, with a search for lower electronic states, 4 runs (105 to 156 atoms): 21 to 25 s each on one H200.", "ωB97M-V single point, with a search for lower electronic states, 4 runs (105 to 156 atoms): 38 to 48 s each on one H200.", "rev-vdW-DF2 single point of a molecule in the DFT code, with a search for lower electronic states, 2 runs (10 to 27 atoms): 22 to 36 s each on 8 vCPUs (AMD EPYC).", "optB88-vdW single point of a molecule in the DFT code, with a search for lower electronic states, 2 runs (10 to 27 atoms): 24 to 37 s each on 8 vCPUs (AMD EPYC, Intel Xeon).", "HSE06-D3(BJ) single point of a molecule in the DFT code, with a search for lower electronic states (27 atoms): 10 s on one H200.", "ωB97M-V single point of a molecule in the DFT code, with a search for lower electronic states (27 atoms): 15 s on one H200.", "HSE06-D3(BJ) single point of a molecule in the DFT code, with a search for lower electronic states (10 atoms): 27 s on 8 vCPUs (Intel Xeon).", "ωB97M-V single point of a molecule in the DFT code, with a search for lower electronic states (10 atoms): 66 s on 8 vCPUs (Intel Xeon)."]}